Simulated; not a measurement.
{"formula": "La5Sn3Cl", "space_group": "P6_3/mcm", "property": "orbital make-up of the electronic states", "method": {"name": "r²SCAN, with Löwdin's projections of the states", "program": "our DFT code", "known_error": "In our tests on 61 crystals, our DFT code and VASP agreed within 0.05 eV on a centre and 1 point on a share nine times in ten, but another choice of orbitals often changes a share by 10 to 60% of itself, and typically moves a centre by 0.1 eV, or by 0.3 for an early metal's d and 0.7 for a metal's p."}, "notes": ["Our DFT code projects the states on free atoms' orbitals, made orthogonal by Löwdin's method, and our own script averages over energy, so counts and shares are approximate.", "A shell's centre is the mean energy of the middle 80% of its filled states, over all its element's atoms, and its marks are the means around their 10% and 90% points. Its count includes its share of the bonds, so a formally empty shell has one too.", "Energies are from the Fermi level, and states are counted down to −12 eV, or −17 for La 5d, Sn 5s, Sn 5p and Cl 3p. A shell may have gaps between its marks, so its centre is a mean and needn't be a level. Weight in a distant band can pull a mark far out, and the centre too.", "Densities of states are of both spins, and are converged to about 5%, except beside narrow peaks and in dips. Those at the Fermi level are averaged over about 0.1 eV, so beside a steep edge they take in its tail.", "The rest of the states lies in shells that aren't named, such as most elements' outer s, or in no orbital, as between the atoms. Most metals' empty p shells aren't projected on, so their neighbours' counts and shares take in part of that weight.", "The d shell of La is wide enough to take in part of the neighbours' states, so its weight in the filled states and at the Fermi level can be too high.", "The f shell of La is empty in the free atom, so its count is mixed in from other states, and its weight in the filled states and at the Fermi level depends much on the projection.", "These states are calculated without spin–orbit coupling, which would split Sn 5p.", "The remaining notes are on the crystal's structure and ground state.", "r²SCAN can give a metal moments that are too large, or that the real one lacks, and can choose the wrong order."], "structure": {"cell": {"a": 9.655, "c": 6.976}, "sites": [["La", "4d", "1/3", "2/3", 0], ["La", "6g", 0.2635, 0, 0.25], ["Sn", "6g", 0.6128, 0, 0.25], ["Cl", "2b", 0, 0, 0]], "relaxed_in": "r²SCAN", "starting_structure": "a measured one from the Crystallography Open Database"}, "values": {"filled_shells": {"La 5d": {"electrons_per_atom": 2.0, "centre_eV": -1.8, "lower_mark_eV": -6.3, "upper_mark_eV": -0.3}, "La 4f": {"electrons_per_atom": 0.1, "centre_eV": -1.26, "lower_mark_eV": -4.8, "upper_mark_eV": -0.3}, "Sn 5s": {"electrons_per_atom": 1.4, "centre_eV": -6.85, "lower_mark_eV": -7.4, "upper_mark_eV": -6.0}, "Sn 5p": {"electrons_per_atom": 3.0, "centre_eV": -1.53, "lower_mark_eV": -2.5, "upper_mark_eV": -0.7}, "Cl 3p": {"electrons_per_atom": 5.3, "centre_eV": -6.56, "lower_mark_eV": -7.2, "upper_mark_eV": -5.9}}, "states_at_the_fermi_level_per_eV_per_atom": 0.42, "mean_states_per_eV_per_atom_in_ranges_from_the_fermi_level": {"−1.5 to 0 eV": 0.82, "−0.3 to 0 eV": 0.46, "0 to 0.3 eV": 0.47, "0 to 1.5 eV": 0.97}, "shares_at_the_fermi_level_percent": {"La 5d": 80, "Sn 5p": 8, "La 4f": 7, "the rest": 4}, "states_at_the_fermi_level_per_eV_per_atom_of_its_element": {"La 5d": 0.6, "La 4f": 0.054, "Sn 5s": 0.003, "Sn 5p": 0.1, "Cl 3p": 0.013}}, "ground_state": {"method": "r²SCAN", "program": "our DFT code", "energy_above_hull_meV_per_atom": 0, "magnetic_order": "ferromagnetic"}, "notes_on_the_results": {"notes": ["Within 1.5 eV of the Fermi level the density of states, per eV and atom and averaged over about 0.1 eV, is highest (2.79) at the upper end of that range. Within 1.5 eV of the Fermi level it is lowest (0.40) at +0.05 eV."]}, "run_times": {"this_property": ["Our DFT code, r²SCAN single point with density of states (18 atoms, 5×5×5 k-mesh, 640-point k-mesh for the density of states, spin-polarised): 97 s on 16 vCPUs (AMD EPYC)."]}}